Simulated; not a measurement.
{"formula": "NaAg2AsO4", "space_group": "I-42m", "property": "Bader charges", "method": {"name": "r²SCAN, with Bader's analysis of the density", "program": "our DFT code", "known_error": "In our tests on over 100 crystals, our DFT code's and VASP's mean charges of an element differed by 0.01 e in the median, and by about 0.3 e at most, in perchlorates, where our DFT code's match a calculation with all the electrons."}, "notes": ["A Bader charge is not an oxidation state: in a salt it's usually smaller, and in an alloy it also counts how the atoms share the space.", "Our own script averages the atoms' charges, and gives any maximum of the density on a bond between two like atoms of a non-metal or metalloid to those atoms.", "The remaining notes are on the crystal's structure and ground state.", "r²SCAN puts Cu's and Ag's filled d levels too high, so such a compound's gap is typically 0.8 to 1.5 eV too narrow, and can close."], "values": {"mean_charges_e": {"Na": 0.89, "Ag": 0.63, "As": 2.78, "O": -1.23}, "mean_basin_volumes_Å3": {"Na": 8.8, "Ag": 21.8, "As": 7.9, "O": 15.0}}, "structure": {"cell": {"a": 4.891, "c": 10.055}, "sites": [["Na", "2a", 0, 0, 0], ["Ag", "4d", 0, 0.5, 0.25], ["As", "2b", 0, 0, 0.5], ["O", "8i", 0.2018, 0.2018, 0.404]], "relaxed_in": "r²SCAN", "starting_structure": "a calculated one, made by putting other elements into a structure from the Materials Project or the Crystallography Open Database and relaxing it with the learned potential PET-OMat"}, "ground_state": {"method": "r²SCAN", "program": "our DFT code", "energy_above_hull_meV_per_atom": 32, "magnetic_order": "none"}, "run_times": {"this_property": ["Our DFT code, r²SCAN single point with Bader charges (8 atoms, 400 k-points): 17 s on 4 vCPUs (Intel Xeon)."]}}